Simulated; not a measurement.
{"formula": "Ca2AlTaO6", "space_group": "P2_1/c", "property": "the electronic and static permittivities, Born charges and optical vibrations at Γ", "method": {"name": "the dielectric response, starting from the crystal as relaxed in PBE+D3", "program": "our DFT code", "run_in": "PBE+D3", "as_run": ["Our DFT code calculated the response to a field and the vibrations at Γ by perturbation theory in PBE+D3, for the relaxed crystal."], "by_quantity": ["birefringence: PBE+D3, of the electrons alone, at long wavelengths; in size", "refractive index: PBE+D3, of the electrons alone, at long wavelengths"], "in_general": "Perturbation theory gives the electronic permittivity and, except in most magnets, the Born charges. Where it can't take the ground state's functional, another stands in. Harmonic vibrations give the ions' part. Against measurements, r²SCAN's electronic permittivity was typically 5% off (HSE06's 2%), at worst 31% high or 66% low, and the top frequency 3%. Across 120 crystals, r²SCAN's static permittivity was typically 4% off below 20, and 21% above. Our DFT code gives the electrons' response and force constants. A repeat uses VASP. Our own scripts take slopes where runs give only forces or Berry phases, impose symmetry and sum rules, find the modes, and apply Gonze and Lee's formulas."}, "notes": ["Our DFT code calculated the response to a field and the vibrations at Γ by perturbation theory in PBE+D3, for the relaxed crystal."], "structure": {"cell": {"a": 5.364, "b": 5.438, "c": 9.31, "beta": 125.04}, "sites": [["Ca", "4e", 0.2409, 0.0379, 0.7489], ["Al", "2a", 0, 0, 0], ["Ta", "2d", 0.5, 0, 0.5], ["O", "4e", 0.1671, 0.2159, 0.4612], ["O", "4e", 0.2448, 0.7074, 0.4604], ["O", "4e", 0.3202, 0.0175, 0.245]], "relaxed_in": "PBE+D3", "starting_structure": "a calculated one from the Open Quantum Materials Database"}, "values": {"electronic_permittivity": 4.3, "static_permittivity": 22.0, "refractive_index": 2.075, "birefringence": 0.017, "lowest_optical_vibration_at_Γ_in_cm⁻¹": 103, "highest_vibration_at_Γ_without_the_longitudinal_shift_in_cm⁻¹": 828, "highest_vibration_at_Γ_with_the_longitudinal_shift_in_cm⁻¹": 828}, "notes_on_the_results": {"notes": ["Electronic permittivity ε∞, with the ions held: 4.30 along b, and from 4.27 to 4.34 in the plane of a and c, with a mean of 4.30. Well below the gap and above the vibrations, the mean gives a refractive index of 2.075, and the birefringence is 0.017.", "Born charges in e, as means over directions: Ca +2.48, Al +3.84, Ta +6.03, O1 −2.46 (principal values −3.69, −1.86 and −1.84), O2 −2.48 (principal values −3.78, −1.85 and −1.81), O3 −2.47 (principal values −3.72, −1.95 and −1.75).", "Static permittivity, with the ions free and the cell held: 22.2 along b, and from 20.9 to 22.8 in the plane of a and c, with a mean of 22.0. Of the 17.6 that the ions add to the mean, 2.89 comes from the vibration at 265 cm⁻¹ (kinetic energy 63% O and 31% Ta), 2.58 from that at 274 cm⁻¹ (68% O and 24% Ta) and 2.54 from that at 264 cm⁻¹ (63% O and 28% Ta). The lowest vibration that adds 0.1 or more is at 108 cm⁻¹ (70% Ta and 22% Ca), and adds 0.10. The polar vibrations' mean frequency, weighted by what each adds and taken over inverse squares, is 247 cm⁻¹.", "Optical vibrations at Γ, without the longitudinal shift, run from 103 to 828 cm⁻¹, and number 57. The lowest one's kinetic energy is 69% Ta, 18% Ca and 11% O, and the highest one's 100% O. With the field that a long polar wave brings, the polar vibrations reach 774 cm⁻¹ at most, so the highest frequency is still the 828 of one that isn't polar."]}, "run_times": {"this_calculation": ["Our DFT code, PBE+D3 DFPT Γ-point phonons, permittivity and Born charges with their ground state (20 atoms, 36 k-points, 144-point k-mesh for the field's response in a reduced basis): 1.7 min on 16 vCPUs (AMD EPYC)."]}}